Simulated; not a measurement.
{"formula": "Ca5Sb3", "space_group": "P6_3/mcm", "property": "plasma frequency and Fermi velocity", "method": {"name": "r²SCAN+rVV10", "program": "The DFT code and BoltzTraP2 26.3.1", "known_error": "In our tests on 28 metals, its plasma frequencies missed the measured ones by 13% in the median and were mostly too high, most of all in the magnets Fe and FeSn, at 1.7 and 2.6 times the measured."}, "notes": ["BoltzTraP2 interpolated the bands from 98 irreducible k-points. The sums over the Fermi surface are at 300 K, without spin–orbit coupling. The plasma frequency is Drude's, unscreened. All electrons are taken to have one mean free path λ, which isn't calculated. Correlations that make electrons heavier are left out.", "These are the figures of the magnetic order that is given, and can change much with that order.", "The remaining notes are on the crystal's structure and ground state.", "A real form can lie above another if it is made at high pressure or temperature. DFT can also misrank two forms, as r²SCAN puts rutile above anatase, and hcp Co above bcc.", "r²SCAN+rVV10 can give a metal moments that are too large, or that the real one lacks, and can choose the wrong order."], "caution": "Some of these results are doubtful; see the notes after them.", "values": {"plasma_frequency_eV": 0.62, "rms_fermi_velocity_1e5_m_per_s": 2.03, "resistivity_times_mean_free_path_1e-16_ohm_m2": 290, "lowest_plasma_frequency_eV": 0.42, "highest_plasma_frequency_eV": 0.89, "resistivity_times_mean_free_path_along_best_axis_1e-16_ohm_m2": 143, "resistivity_times_mean_free_path_along_worst_axis_1e-16_ohm_m2": 598, "spin_polarisation_of_current_percent": 17}, "structure": {"cell": {"a": 9.012, "c": 6.939}, "sites": [["Ca", "4d", "1/3", "2/3", 0], ["Ca", "6g", 0.2519, 0, 0.25], ["Sb", "6g", 0.6114, 0, 0.25]], "relaxed_in": "r²SCAN+rVV10", "starting_structure": "a measured one from the Crystallography Open Database"}, "ground_state": {"method": "r²SCAN+rVV10", "program": "dft", "energy_above_hull_meV_per_atom": 9, "magnetic_order": "ferromagnetic", "kind_of_order_is_decided_in_this_method": false}, "notes_on_the_results": {"notes": ["The plasma frequency is 0.42 eV in the ab plane and 0.89 along c, with a root mean square of 0.62.", "The resistivity times λ is 598 × 10⁻¹⁶ Ω m² in the ab plane and 143 along c, with a harmonic mean of 290.", "The mean plasma frequency is 0.47 eV for the majority spin and 0.40 eV for the minority spin, which add in squares. In these sums the two spins have 0.04 and 0.07 states per eV and atom, with root-mean-square velocities of 2.62 and 1.63 × 10⁵ m/s. With one relaxation time, the current's spin polarisation is 17%, in favour of the majority spin.", "In this method it has few carriers, whose number rests on a slight overlap of the bands, so these figures are only rough.", "The remaining notes are on the crystal's structure and ground state.", "The crystal lies 9 meV per atom above another structure of this formula, one from the Materials Project in space group Pnma.", "The magnetic order is undecided, since a rougher run with opposed spins, which are slight within the atomic spheres, ended near or below parallel spins and wasn't followed up.", "The ground state's bands, in r²SCAN+rVV10, touch or overlap only slightly, and that functional can close a real gap."]}, "run_times": {"this_property": ["r²SCAN+rVV10 single point with band energies, 5 runs (16 atoms, 252 k-points, spin-polarised): from 20 s (bands at 20 k-points) to 66 s (bands at 320 k-points) on 16 vCPUs (AMD EPYC), summing to 3.7 min.", "BoltzTraP2, band interpolation and Boltzmann transport, 3 runs (16 atoms): from 2 s (9 bands, 20 irreducible k-points) to 3 s (9 bands, 98 irreducible k-points) on 4 vCPUs (AMD EPYC), summing to 7 s.", "Together these used 59 vCPU-minutes."]}}